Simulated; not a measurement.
{"formula": "SrAu", "space_group": "Cmcm", "property": "plasma frequency and Fermi velocity", "method": {"name": "r²SCAN", "program": "The DFT code and BoltzTraP2 26.3.1", "known_error": "In our tests on 28 metals, its plasma frequencies missed the measured ones by 13% in the median and were mostly too high, most of all in the magnets Fe and FeSn, at 1.7 and 2.6 times the measured."}, "notes": ["BoltzTraP2 interpolated the bands from 302 irreducible k-points. The sums over the Fermi surface are at 300 K, without spin–orbit coupling. The plasma frequency is Drude's, unscreened. All electrons are taken to have one mean free path λ, which isn't calculated. Correlations that make electrons heavier are left out."], "structure": {"cell": {"a": 4.309, "b": 11.587, "c": 4.721}, "sites": [["Sr", "4c", 0, 0.1385, 0.25], ["Au", "4c", 0, 0.4229, 0.25]], "relaxed_in": "r²SCAN", "starting_structure": "a calculated one from the Alexandria database"}, "values": {"plasma_frequency_eV": 4.45, "rms_fermi_velocity_1e5_m_per_s": 5.85, "resistivity_times_mean_free_path_1e-16_ohm_m2": 16.3, "lowest_plasma_frequency_eV": 3.77, "highest_plasma_frequency_eV": 5.41, "resistivity_times_mean_free_path_along_best_axis_1e-16_ohm_m2": 12.0, "resistivity_times_mean_free_path_along_worst_axis_1e-16_ohm_m2": 22.7}, "ground_state": {"method": "r²SCAN", "program": "dft", "energy_above_hull_meV_per_atom": 0, "magnetic_order": "none"}, "notes_on_the_results": {"notes": ["The plasma frequency is 5.41 eV along c, 4.01 along a and 3.77 along b, with a root mean square of 4.45. On their own k-mesh, these sums have 0.65 states per eV and atom at the Fermi level.", "The resistivity times λ is 12.0 × 10⁻¹⁶ Ω m² along c, 17.5 along a and 22.7 along b, with a harmonic mean of 16.3."]}, "run_times": {"this_property": ["r²SCAN single point with band energies, 3 runs (4 atoms, 420 k-points): from 12 s (bands at 132 k-points) to 14 s (bands at 320 k-points) on 4 vCPUs, summing to 39 s.", "BoltzTraP2, band interpolation and Boltzmann transport, 2 runs (4 atoms, 3 bands): 6 s (132 irreducible k-points) and 6 s (302 irreducible k-points) on 4 vCPUs (AMD EPYC).", "Together these used 3.4 vCPU-minutes."]}}